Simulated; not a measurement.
{"formula": "ZrIrSb", "space_group": "F-43m", "property": "Mössbauer parameters", "of": {"nucleus": "121Sb"}, "method": {"name": "r²SCAN", "program": "dft", "known_error": "In our tests its isomer shifts missed 16 measured ones by 0.5 mm/s on average, and its quadrupole couplings missed 83 measured ones of various elements, three of them Sb's, by 10% in the median."}, "notes": ["The parameters are for atoms at rest. Velocities are for the γ ray of 37.13 keV.", "The isomer shift is against InSb, from the density at the nucleus by a straight line that is fitted to the measured shifts of 16 sites. In our tests that line put InSb itself at +0.47 mm/s, and not at zero. How well it ranks similar crystals hasn't been tested.", "The values leave out spin–orbit coupling.", "The remaining notes are on the crystal's structure and ground state.", "The gap in r²SCAN is typically 20 to 30% too narrow, by our tests.", "With spin–orbit coupling a gap in r²SCAN is usually too narrow, so it needn't be nearer the real one than the gap without."], "values": {"sites": {"Sb": {"isomer_shift_mm_per_s": 2.61, "quadrupole_coupling_mm_per_s": 0}}}, "structure": {"cell": {"a": 6.33}, "sites": [["Zr", "4a", 0, 0, 0], ["Ir", "4c", 0.25, 0.25, 0.25], ["Sb", "4b", 0.5, 0.5, 0.5]], "relaxed_in": "r²SCAN", "starting_structure": "a calculated one, made by putting other elements into a structure from the Materials Project or the Crystallography Open Database and relaxing it with the learned potential PET-OMat"}, "ground_state": {"method": "r²SCAN", "program": "dft", "energy_above_hull_meV_per_atom": 0, "magnetic_order": "none"}, "notes_on_the_results": {"notes": ["By Löwdin's projections, Sb's valence shell holds 1.53 s and 3.64 p electrons. These counts move charge from anions to cations, so they compare only between sites with like neighbours, and to about 0.03 electron. In a few test crystals an s electron was worth about −19 mm/s of shift, and a p electron +1."]}, "run_times": {"this_property": ["r²SCAN single point with electric field gradients (3 atoms, 9×9×9 k-mesh): 4 s on 4 vCPUs (AMD EPYC).", "r²SCAN single point (3 atoms, 9×9×9 k-mesh): 3 s on 4 vCPUs (AMD EPYC).", "Together these used 28 vCPU-seconds."]}}